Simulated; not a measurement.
{"formula": "ScIn(AsO4)2", "space_group": "I-4m2", "property": "Raman spectrum", "method": {"name": "harmonic modes at Γ, from force constants, Born charges and Raman tensors by perturbation theory in r²SCAN, with Placzek's formula for a powder's areas at 532 nm and 300 K, off resonance", "program": "The DFT code, with our own scripts for the modes, their symmetries and their areas", "known_error": "In our tests on 40 insulators, half of 110 measured Raman lines were met within 1.4%, and nine in ten within 7%; the line of largest area was the one that is measured strongest in 8 of 10 crystals (whose spectra we took from memory), and no efficiency was set against a measured one."}, "notes": ["Strongest means of largest area. Widths aren't calculated, and a narrow line may stand taller.", "Only a few kinds of bond are examined in naming a mode's motion, so it may also stretch others.", "Stability away from Γ wasn't calculated.", "The remaining notes are on the crystal's structure and ground state.", "The gap in r²SCAN is typically 20 to 30% too narrow, by our tests."], "structure": {"cell": {"a": 6.783, "c": 6.158}, "sites": [["Sc", "2a", 0, 0, 0], ["In", "2c", 0, 0.5, 0.25], ["As", "2b", 0, 0, 0.5], ["As", "2d", 0, 0.5, 0.75], ["O", "8i", 0.1831, 0, 0.6855], ["O", "8i", 0.3123, 0, 0.0701]], "relaxed_in": "r²SCAN", "starting_structure": "a calculated one from the Alexandria database"}, "values": {"lines_allowed_by_symmetry": 22, "strongest_line_cm-1": 900, "strongest_line_percent_of_area": 37, "strongest_line_efficiency_1e-9_per_cm_per_sr": 230, "total_efficiency_1e-9_per_cm_per_sr": 630, "lines": [{"frequency_cm-1": 136, "symmetry": "E", "area_percent_of_strongest": 15, "kinetic_energy_and_motion": "As 44%, In 33%, O 17%"}, {"frequency_cm-1": 149, "symmetry": "E", "area_percent_of_strongest": 17, "kinetic_energy_and_motion": "O 89%; turns AsO₄ groups"}, {"frequency_cm-1": 156, "symmetry": "B2", "area_percent_of_strongest": 5, "kinetic_energy_and_motion": "In 59%, Sc 18%"}, {"frequency_cm-1": 212, "symmetry": "B1", "area_percent_of_strongest": 6, "kinetic_energy_and_motion": "O 100%; bends AsO₄ groups"}, {"frequency_cm-1": 226, "symmetry": "E", "area_percent_of_strongest": 3, "kinetic_energy_and_motion": "O 29%, As 29%, In 28%"}, {"frequency_cm-1": 264, "symmetry": "B2", "area_percent_of_strongest": "<1", "kinetic_energy_and_motion": "As 36%, O 32%, Sc 19%; shifts AsO₄ groups"}, {"frequency_cm-1": 278, "symmetry": "E", "area_percent_of_strongest": 9, "kinetic_energy_and_motion": "Sc 61%, O 26%; stretches Sc–O"}, {"frequency_cm-1": 281, "symmetry": "B2", "area_percent_of_strongest": 2, "kinetic_energy_and_motion": "Sc 46%, O 30%, As 24%; stretches Sc–O"}, {"frequency_cm-1": 305, "symmetry": "E", "area_percent_of_strongest": "<1", "kinetic_energy_and_motion": "O 66%, As 31%; bends AsO₄ groups"}, {"frequency_cm-1": 334, "symmetry": "E", "area_percent_of_strongest": "<1", "kinetic_energy_and_motion": "O 94%; turns AsO₄ groups"}, {"frequency_cm-1": 345, "symmetry": "B1", "area_percent_of_strongest": "<1", "kinetic_energy_and_motion": "O 100%; bends AsO₄ groups"}, {"frequency_cm-1": 401, "symmetry": "A1", "area_percent_of_strongest": 30, "kinetic_energy_and_motion": "O 100%; bends AsO₄ groups"}, {"frequency_cm-1": 433, "symmetry": "E", "area_percent_of_strongest": 8, "kinetic_energy_and_motion": "O 83%; bends AsO₄ groups"}, {"frequency_cm-1": 460, "symmetry": "B2", "area_percent_of_strongest": "<1", "kinetic_energy_and_motion": "O 52%, As 40%; bends AsO₄ groups"}, {"frequency_cm-1": 489, "symmetry": "A1", "area_percent_of_strongest": 3, "kinetic_energy_and_motion": "O 100%; bends AsO₄ groups"}, {"frequency_cm-1": 526, "symmetry": "B2", "area_percent_of_strongest": 2, "kinetic_energy_and_motion": "O 80%, As 19%; bends AsO₄ groups"}, {"frequency_cm-1": 780, "symmetry": "E", "area_percent_of_strongest": 4, "kinetic_energy_and_motion": "O 82%, As 18%; stretches As–O antisymmetrically"}, {"frequency_cm-1": 837, "symmetry": "E", "area_percent_of_strongest": 31, "kinetic_energy_and_motion": "O 84%, As 15%; stretches As–O antisymmetrically"}, {"frequency_cm-1": 854, "symmetry": "B2", "area_percent_of_strongest": 3, "kinetic_energy_and_motion": "O 82%, As 18%; stretches As–O antisymmetrically"}, {"frequency_cm-1": 878, "symmetry": "A1", "area_percent_of_strongest": 1, "kinetic_energy_and_motion": "O 100%; stretches As–O symmetrically"}, {"frequency_cm-1": 888, "symmetry": "B2", "area_percent_of_strongest": 33, "kinetic_energy_and_motion": "O 85%; stretches As–O antisymmetrically"}, {"frequency_cm-1": 900, "symmetry": "A1", "area_percent_of_strongest": 100, "kinetic_energy_and_motion": "O 100%; stretches As–O symmetrically"}], "optical_modes_by_where_symmetry_allows_them": {"Raman": "4A1 + 2B1", "Raman and infrared": "7B2 + 9E", "neither Raman nor infrared": "2A2"}, "mean_electronic_permittivity": 3.75}, "ground_state": {"method": "r²SCAN", "program": "dft", "energy_above_hull_meV_per_atom": 15, "magnetic_order": "none"}, "notes_on_the_results": {"notes": ["In the vibration at 900 cm⁻¹, with the largest move of an atom taken as 0.1 Å, the first-order changes of length include +0.09 to +0.10 Å for As–O (1.69 Å long), −0.08 to 0.00 Å for Sc–O (2.16 to 2.30 Å long, and changing most at 2.16) and −0.09 to −0.01 Å for In–O (2.19 to 2.35 Å long, and changing most at 2.19).", "For the three strongest lines, the sites with at least 15% of the kinetic energy are: O1 (56%) and O2 (44%) in the A1 line at 900 cm⁻¹; O1 (68%) and O2 (17%) in the B2 line at 888 cm⁻¹; O1 (55%) and O2 (29%) in the E line at 837 cm⁻¹. An element's sites are numbered in the structure's order.", "Polar modes are given at their transverse frequencies, with only the Raman area that is scattered within about 15 cm⁻¹ of those. Their longitudinal and oblique waves scatter at other frequencies, up to 938 cm⁻¹, and are left out of the lines, the total and the shares."]}, "run_times": {"this_property": ["r²SCAN DFPT Γ-point phonons, permittivity and Born charges with their ground state (12 atoms, 4×4×4 k-mesh, further k-points of its own for the field's response): 43 s on 16 vCPUs (Intel Xeon).", "r²SCAN DFPT Raman tensors and χ⁽²⁾ with their ground state (12 atoms, 3×3×3 k-mesh, 4×4×4 k-mesh for the density and further k-points of its own for the field's response): 21 s on 16 vCPUs (AMD EPYC).", "Together these used 17 vCPU-minutes."]}}